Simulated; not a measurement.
{"formula": "Mg3Te4O11", "space_group": "P-1", "property": "electric field gradients and quadrupole couplings", "method": {"name": "r²SCAN", "program": "dft", "known_error": "In our tests on 74 crystals, 83 quadrupole couplings of various elements lay typically 10% from the measured ones, and within 25% four times in five, though small ones can be far off."}, "notes": ["The gradients are for atoms at rest. Vzz is the tensor's principal value of largest size. A coupling is the size of eQVzz/h, for the isotope's tabulated quadrupole moment Q (Stone, IAEA, INDC(NDS)-0833, 2021). A site's number counts its element's sites in the structure's order.", "Spin–orbit coupling is left out, which can move the gradients at and beside Te. In our tests it moved some heavy elements' by next to nothing, and Bi's in Bi₂Se₃ by over half.", "The remaining notes are on the crystal's structure and ground state.", "The gap in r²SCAN is typically 20 to 30% too narrow, by our tests."], "caution": "Some of these results are doubtful; see the notes after them.", "values": {"sites": {"Mg1": {"Vzz_1e21_V_per_m2": 2.28, "asymmetry": 0.57, "Vzz_axis": "at 88° to its shortest bond (to O)", "isotope": "25Mg", "quadrupole_coupling_size_MHz": 11.0, "highest_NQR_line_MHz": 3.12}, "Mg2": {"Vzz_1e21_V_per_m2": 2.48, "asymmetry": 0.15, "Vzz_axis": "at 83° to its shortest bond (to O)", "isotope": "25Mg", "quadrupole_coupling_size_MHz": 11.9, "highest_NQR_line_MHz": 3.56}, "Mg3": {"Vzz_1e21_V_per_m2": -1.33, "asymmetry": 0.91, "Vzz_axis": "at 17° to its shortest bond (to O)", "isotope": "25Mg", "quadrupole_coupling_size_MHz": 6.38, "highest_NQR_line_MHz": 1.71}, "Te1": {"Vzz_1e21_V_per_m2": -47.7, "asymmetry": 0.08}, "Te2": {"Vzz_1e21_V_per_m2": -48.4, "asymmetry": 0.19}, "Te3": {"Vzz_1e21_V_per_m2": -49.3, "asymmetry": 0.42}, "Te4": {"Vzz_1e21_V_per_m2": -51.7, "asymmetry": 0.64}, "O1": {"Vzz_1e21_V_per_m2": 11.1, "asymmetry": 0.05, "isotope": "17O", "quadrupole_coupling_size_MHz": 6.85, "highest_NQR_line_MHz": 2.05}, "O2": {"Vzz_1e21_V_per_m2": 10.6, "asymmetry": 0.33, "isotope": "17O", "quadrupole_coupling_size_MHz": 6.58, "highest_NQR_line_MHz": 1.93}, "O3": {"Vzz_1e21_V_per_m2": 11.0, "asymmetry": 0.22, "isotope": "17O", "quadrupole_coupling_size_MHz": 6.82, "highest_NQR_line_MHz": 2.03}, "O4": {"Vzz_1e21_V_per_m2": 10.4, "asymmetry": 0.21, "isotope": "17O", "quadrupole_coupling_size_MHz": 6.43, "highest_NQR_line_MHz": 1.91}, "O5": {"Vzz_1e21_V_per_m2": 10.7, "asymmetry": 0.3, "isotope": "17O", "quadrupole_coupling_size_MHz": 6.63, "highest_NQR_line_MHz": 1.96}, "O6": {"Vzz_1e21_V_per_m2": 12.1, "asymmetry": 0.5, "isotope": "17O", "quadrupole_coupling_size_MHz": 7.48, "highest_NQR_line_MHz": 2.15}, "O7": {"Vzz_1e21_V_per_m2": 11.0, "asymmetry": 0.36, "isotope": "17O", "quadrupole_coupling_size_MHz": 6.84, "highest_NQR_line_MHz": 2.0}, "O8": {"Vzz_1e21_V_per_m2": 8.28, "asymmetry": 0.76, "isotope": "17O", "quadrupole_coupling_size_MHz": 5.12, "highest_NQR_line_MHz": 1.41}, "O9": {"Vzz_1e21_V_per_m2": 9.93, "asymmetry": 0.07, "isotope": "17O", "quadrupole_coupling_size_MHz": 6.15, "highest_NQR_line_MHz": 1.84}, "O10": {"Vzz_1e21_V_per_m2": 10.4, "asymmetry": 0.2, "isotope": "17O", "quadrupole_coupling_size_MHz": 6.41, "highest_NQR_line_MHz": 1.91}, "O11": {"Vzz_1e21_V_per_m2": 12.1, "asymmetry": 0.24, "isotope": "17O", "quadrupole_coupling_size_MHz": 7.46, "highest_NQR_line_MHz": 2.21}}}, "structure": {"cell": {"a": 8.2, "b": 8.46, "c": 8.955, "alpha": 63.66, "beta": 69.16, "gamma": 71.38}, "sites": [["Mg", "2i", 0.0365, 0.2979, 0.3393], ["Mg", "2i", 0.4205, 0.5315, 0.3548], ["Mg", "2i", 0.4589, 0.1542, 0.0904], ["Te", "2i", 0.1693, 0.8738, 0.2304], ["Te", "2i", 0.1958, 0.5853, 0.9466], ["Te", "2i", 0.2477, 0.22, 0.7577], ["Te", "2i", 0.3062, 0.9409, 0.5506], ["O", "2i", 0.0836, 0.8756, 0.6657], ["O", "2i", 0.1067, 0.4941, 0.8346], ["O", "2i", 0.1608, 0.6712, 0.4409], ["O", "2i", 0.2119, 0.1895, 0.4873], ["O", "2i", 0.2582, 0.366, 0.1208], ["O", "2i", 0.2856, 0.9906, 0.2898], ["O", "2i", 0.338, 0.1101, 0.9524], ["O", "2i", 0.3506, 0.9763, 0.7484], ["O", "2i", 0.3661, 0.7301, 0.1306], ["O", "2i", 0.4098, 0.6143, 0.7773], ["O", "2i", 0.4263, 0.3483, 0.5992]], "relaxed_in": "r²SCAN", "starting_structure": "a calculated one from the Alexandria database"}, "ground_state": {"method": "r²SCAN", "program": "dft", "energy_above_hull_meV_per_atom": 71, "magnetic_order": "none"}, "notes_on_the_results": {"notes": ["Where the asymmetry is near 1, Vzz's sign and axis say little."]}, "run_times": {"this_property": ["r²SCAN single point with electric field gradients (36 atoms, 80 k-points): 16 s on 16 vCPUs (AMD EPYC)."]}}